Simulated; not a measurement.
{"formula": "CaPtO3", "space_group": "Cmcm", "property": "the elastic constants, and the bulk, shear and Young's moduli", "method": {"name": "small strains, starting from the crystal as relaxed in PBE", "program": "our DFT code", "run_in": "PBE", "as_run": ["Our DFT code strained the relaxed crystal, in PBE."], "in_general": "The cell is strained slightly along each independent direction, its atoms are relaxed, and the elastic constants are read from the stresses, in the ground state's own method and magnetic order. The moduli are Hill's means for a dense polycrystal at 0 K. They say how a perfect crystal gives at first, and nothing of when it yields or breaks. Our DFT code, VASP or ABINIT gives the forces and stresses, and our own scripts fit the constants to them. Outside our DFT code they also relax the atoms, and they correct VASP's stress for its cutoff."}, "notes": ["Our DFT code strained the relaxed crystal, in PBE."], "values": {"bulk_modulus_in_GPa": 147, "shear_modulus_in_GPa": 69, "Young's_modulus_in_GPa": 179}, "structure": {"cell": {"a": 3.179, "b": 9.987, "c": 7.417}, "sites": [["Ca", "4c", 0, 0.2513, 0.25], ["Pt", "4a", 0, 0, 0], ["O", "4c", 0, 0.9162, 0.25], ["O", "8f", 0, 0.3723, 0.5463]], "relaxed_in": "PBE", "starting_structure": "a measured one from the Crystallography Open Database"}, "notes_on_the_results": {"notes": ["Elastic constants in GPa (atoms relaxed under strains of about 1%, x along a and y in the plane of a and b): C₁₁ = 328, C₁₂ = 84.1, C₁₃ = 55.6, C₂₂ = 208, C₂₃ = 109, C₃₃ = 295, C₄₄ = 59.6, C₅₅ = 42.6, C₆₆ = 71.4.", "A polycrystal, by Hill's mean: bulk modulus 147 GPa, shear modulus 69.0 GPa, Young's modulus 179 GPa, Poisson's ratio 0.30."]}, "run_times": {"this_calculation": ["Our DFT code, PBE relaxation in a fixed cell for the elastic constants, 7 runs (10 atoms, 162 k-points): from 7 s (3 steps) to 12 s (4 steps) on 4 vCPUs (AMD EPYC), summing to 68 s."]}}